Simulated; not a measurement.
{"fragment": "CH2CH2I", "formula": "C2H4I", "covered_by": "F*, 12 in the cell, or 10.7 a nm²", "face": "Mo(110)", "about": "Part of a network of reactions for the thermal atomic layer deposition of Mo on itself. The slab was cut from the crystal at rev-vdW-DF2's lattice (a = 3.149 Å), and is 6.7 Å thick, with its lowest 50% of atoms held. In rev-vdW-DF2's tests of this slab with Cl, CO and an adatom, a finer k-mesh than the energies' moved an energy of adsorption by up to 0.03 eV (1.5%), a wider cell (where the site was the same) by 0.02 eV (0.8%), and more held layers by 0.02 eV (0.9%), where the percentages are of those energies' mean size. ", "method": "Plane-wave PAW DFT in our DFT code. rev-vdW-DF2 made the structures and vibrations, from starts that learned potentials proposed, and r²SCAN+rVV10, optB88-vdW and RPBE are single points on those structures. optB88-vdW is close kin to rev-vdW-DF2, so their agreement shows little. RPBE has no dispersion, so it binds large fragments too weakly, to the slab and to each other. A star marks what is adsorbed. Energies are electronic, with no zero-point energy unless they say so. PET-MAD ran with D3 dispersion. The slab is Mo64, with its lowest 32 atoms held, in a cell of 1.12 nm² by 25 Å, with a dipole correction. Its k-mesh is 2×2 shifted for structures and 3×3 for energies, which are extrapolated from a Gaussian smearing of 0.2 eV. Each energy had a search for lower electronic states. rev-vdW-DF2's also tested for a magnet, and the other methods have spin only where it found one. In a bond or a structure the slab's atoms are marked (s) and the layer's (l), and z is from the slab's highest atom under the layer alone. Atoms count as bonded within 1.22 times the sum of their covalent radii plus 0.1 Å, and hollows of different stacking aren't told apart. Wavenumbers are with the slab held still, so by the reduced mass the stretch of a bond to one of its atoms is too low, by up to about half where that atom is much the lighter. The layer is held still too, so the stretch of a heavy atom's bond to one of its light atoms can be several times too low. The layer's copies are spectators, and whatever the equation names is added to them. Every structure has that same count, which stay whole on the slab but are arranged anew, and its energy is taken against the layer alone, as its own search arranged it, which needn't be the lowest way. What is added can squeeze the spectators into the rest of a small cell, which can cost more than on a wide face at this coverage. Only a metal atom that is added, bare or in a complex, may bond to spectators, and not if one of its ligands is their like. Any other bond to one counts as another species, and so as another step. Whether such a layer would form, or last at a process's temperature, isn't tested here.", "the_layer_alone_in_rev-vdW-DF2": {"copies_by_their_bonds": {"F to 3 Mo": 8, "F to 2 Mo": 4}}, "known_errors": ["Against 9 binding energies of H, O and small molecules on Ru, Rh and Ir, derived from measurements, the mean absolute error was 0.33 eV (29% of the mean size) in rev-vdW-DF2, 0.49 (43%) in r²SCAN+rVV10, 0.33 (29%) in optB88-vdW and 0.29 (25%) in RPBE. In rev-vdW-DF2, all of them were too strong. RPBE's error is mostly that of NH₃ and two alkanes, which it binds too weakly or not at all. In rev-vdW-DF2, 7 differences between them of over 0.2 eV (0.61 on average) were 25% off, and 100% had the right sign. So rev-vdW-DF2 missed our pass mark (0.2 eV and 25%, with differences under 50% off and 85% right in sign). Trends between faces are barely tested. No measured case had a halogen, a precursor or a large ligand, or was on Mo or a compound.", "That check is of clean faces. Among spectators only two values were checked, water's binding among O on Ru and CO's barrier to burning among O on Rh (with 0.44 of a layer, against the measured 0.5), and the mean absolute error was 0.18 eV (20% of the mean size) in rev-vdW-DF2, 0.33 (37%) in r²SCAN+rVV10, 0.18 (21%) in optB88-vdW and 0.27 (30%) in RPBE. These are too few for a pass.", "A lower arrangement may exist. A fragment that is no step's reactant has seldom had such a start.", "Of 161 random states and tops on covered faces, a search twice as long from another seed found one lower by over 0.1 eV for 29 (18%), by 1.12 eV at most, and only a higher one for 25. It found one for 1 of the 2 that had none.", "In 14 random cases with no spin in the narrower cells, VASP's r²SCAN+rVV10 gave the saddles' heights over their two ends within 0.008 eV of this program's on average (1.0% of their mean size), and 0.04 eV at worst."], "search": "The learned potential PET-MAD relaxed 72 starts, and then 32 changes to the lowest. Some were set aside, as it broke up (9 starts). Another learned potential relaxed the lowest again. DFT relaxed 5 of the proposed structures.", "reaction": "2 CH4(g) + HI(g) → CH2CH2I* + 2.5 H2(g)", "its_energy_eV": {"covered": {"rev-vdW-DF2": 0.7, "r²SCAN+rVV10": 0.76, "optB88-vdW": 0.66, "RPBE": 2.16, "range": "1.50 eV, 140% of their mean size (0.10 eV without RPBE)", "signs": "agree"}}, "in_rev-vdW-DF2": {"bonded": "C to 2 Mo; I to 1 Mo", "bonds_to_the_slab_Å": {"C1–Mo(s)": [2.31, 2.52], "I7–Mo(s)": [2.75]}, "own_bonds_Å": {"C1–H2": 1.11, "C1–H3": 1.1, "C1–C4": 1.51, "C4–H5": 1.1, "C4–H6": 1.1, "C4–I7": 2.22}, "bader_charge_e": -0.17, "bader_charges_e": {"C1": -0.38, "H2": 0.08, "H3": 0.04, "C4": -0.12, "H5": 0.05, "H6": 0.09, "I7": 0.07}, "work_function_eV": {"the_layer_alone": 5.59, "with_it": 5.0}, "wavenumbers_cm-1": "41 66 108 166 249 319 345 422 537 793 981 1016 1059 1150 1249 1332 1419 2918 2965 2971 3053", "to_the_nearest_spectators_Å": ["H3–F(l) 2.07", "H2–F(l) 2.19", "H6–F(l) 2.36"], "structure_Å": "C1 0.00 0.00 2.05; H2 -0.54 -0.92 2.35; H3 1.05 -0.26 2.27; C4 -0.44 1.06 3.03; H5 -0.18 0.83 4.07; H6 -1.49 1.38 2.95; I7 0.69 2.94 2.66; Mo(s) 1.41 0.14 -0.04; Mo(s) -1.14 0.14 0.04; Mo(s) 0.69 2.60 -0.07; F(l) 2.86 -0.60 1.32; F(l) -1.53 -2.74 1.65; F(l) -3.16 2.38 1.62"}, "notes": ["So that value says nothing of the layer's effect, and isn't given."], "doubts": ["Some of these results are doubtful; see the notes after them."], "notes_on_the_results": {"doubts": ["In rev-vdW-DF2 2 of 5 starts of CH2CH2I* didn't stay as they were. The lowest of those became C2H4* + I*, 1.51 eV below the given state, which may be short-lived."]}, "run_times": ["a search for a fragment's layers with the learned potential PET-MAD (90 atoms): 5,253 s on 16 vCPUs (AMD EPYC).", "anneals by molecular dynamics, and relaxations with a learned potential, and not DFT (76 atoms): 202 s on one shared H100.", "relaxations with a learned potential, and not DFT, 2 runs (76 to 83 atoms): 1 to 2 s each on one shared H100.", "rev-vdW-DF2 relaxation of a slab in our DFT code, 10 runs (76 to 83 atoms): 44 to 450 s each on 16 vCPUs (AMD EPYC, Intel Xeon).", "rev-vdW-DF2 single point on a slab in our DFT code, with a search for lower electronic states, 4 runs (76 to 83 atoms): 30 to 1,009 s each on 16 vCPUs (AMD EPYC, Intel Xeon).", "a search for a fragment's poses with the learned potential PET-MAD (71 atoms): 497 s on 16 vCPUs (AMD EPYC).", "a search for a fragment's poses among spectators with the learned potential PET-MAD (83 atoms): 283 s on 16 vCPUs (AMD EPYC).", "r²SCAN+rVV10 single point on a slab in our DFT code, with a search for lower electronic states, 2 runs (76 to 83 atoms): 131 to 382 s each on 16 vCPUs (AMD EPYC, Intel Xeon).", "optB88-vdW single point on a slab in our DFT code, with a search for lower electronic states, 2 runs (76 to 83 atoms): 52 to 62 s each on 16 vCPUs (AMD EPYC).", "RPBE single point on a slab in our DFT code, with a search for lower electronic states, 2 runs (76 to 83 atoms): 64 to 81 s each on 16 vCPUs (AMD EPYC, Intel Xeon).", "rev-vdW-DF2 force constants of an adsorbate by finite differences in our DFT code, 2 runs (83 atoms): 412 to 1,146 s each on 16 vCPUs (Intel Xeon)."]}